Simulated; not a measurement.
{"formula": "Ta5W", "space_group": "P4/mmm", "property": "orbital make-up of the electronic states", "method": {"name": "r²SCAN, with Löwdin's projections of the states", "program": "our DFT code", "known_error": "In our tests on 61 crystals, our DFT code and VASP agreed within 0.05 eV on a centre and 1 point on a share nine times in ten, but another choice of orbitals often changes a share by 10 to 60% of itself, and typically moves a centre by 0.1 eV, or by 0.3 for an early metal's d and 0.7 for a metal's p."}, "notes": ["Our DFT code projects the states on free atoms' orbitals, made orthogonal by Löwdin's method, and our own script averages over energy, so counts and shares are approximate.", "A shell's centre is the mean energy of the middle 80% of its filled states, over all its element's atoms, and its marks are the means around their 10% and 90% points. Its count includes its share of the bonds, so a formally empty shell has one too.", "Energies are from the Fermi level, and states are counted down to −17 eV. A shell may have gaps between its marks, so its centre is a mean and needn't be a level. Weight in a distant band can pull a mark far out, and the centre too.", "Densities of states are of both spins, and are converged to about 5%, except beside narrow peaks and in dips. Those at the Fermi level are averaged over about 0.1 eV, so beside a steep edge they take in its tail.", "The rest of the states lies in shells that aren't named, such as most elements' outer s, or in no orbital, as between the atoms. Most metals' empty p shells aren't projected on, so their neighbours' counts and shares take in part of that weight.", "These states are calculated without spin–orbit coupling, which would split Ta 5d and W 5d."], "values": {"filled_shells": {"Ta 5d": {"electrons_per_atom": 4.0, "centre_eV": -1.8, "lower_mark_eV": -3.9, "upper_mark_eV": -0.3}, "W 5d": {"electrons_per_atom": 5.0, "centre_eV": -2.0, "lower_mark_eV": -4.0, "upper_mark_eV": -0.4}}, "states_at_the_fermi_level_per_eV_per_atom": 1.02, "mean_states_per_eV_per_atom_in_ranges_from_the_fermi_level": {"−1.5 to 0 eV": 1.37, "−0.3 to 0 eV": 1.31, "0 to 0.3 eV": 0.92, "0 to 1.5 eV": 0.51}, "shares_at_the_fermi_level_percent": {"Ta 5d": 70, "W 5d": 14, "the rest": 15}, "states_at_the_fermi_level_per_eV_per_atom_of_its_element": {"Ta 5d": 0.86, "W 5d": 0.87}}, "structure": {"cell": {"a": 3.269, "c": 9.903}, "sites": [["Ta", "1a", 0, 0, 0], ["Ta", "2g", 0, 0, 0.341], ["Ta", "2h", 0.5, 0.5, 0.1673], ["W", "1d", 0.5, 0.5, 0.5]], "relaxed_in": "r²SCAN", "starting_structure": "a calculated one from the Alexandria database"}, "ground_state": {"method": "r²SCAN", "program": "our DFT code", "energy_above_hull_meV_per_atom": 14, "magnetic_order": "none"}, "notes_on_the_results": {"notes": ["Within 1.5 eV of the Fermi level the density of states, per eV and atom and averaged over about 0.1 eV, is highest (1.71) at −0.40 eV. It stays above half of that from −1.98 to +0.23 eV, which reaches beyond those 1.5 eV. Within 1.5 eV of the Fermi level it is lowest (0.25) at +1.20 eV."]}, "run_times": {"this_property": ["Our DFT code, r²SCAN single point with density of states (6 atoms, 484 k-points, 2,800-point k-mesh for the density of states): 43 s on 4 vCPUs (Intel Xeon)."]}}